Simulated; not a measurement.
{"conductor": "Os (hcp)", "space_group": "P6_3/mmc (194)", "shape": "a free-standing (0001) film", "atoms_in_the_bare_cut's_repeat": "Os5", "cover_on_the_upper_face": "Cl", "nominal_thickness_nm_at_r²SCAN's_lattice": 1.08, "series": ["The (0001) films of Os (hcp), with Cl on the upper face", "Covers on the 1.08 nm (0001) film of Os (hcp)"], "about": "The ballistic conductance counts the channels that are open along the current, with the atoms at rest. It's the most that this perfect periodic structure could pass, with ideal contacts, and isn't a resistivity: a real line conducts far less once it's longer than a mean free path, and roughness can scatter its surface's states most.", "method": "Plane-wave PAW DFT in VASP, in r²SCAN, PBEsol, RPBE and PBEsol+SOC, at 450 eV, with the datasets Cl and Os, about 13 Å of vacuum and no dipole correction. The structure is r²SCAN's, and in PBEsol and RPBE it's scaled evenly to that method's own bulk volume, without being relaxed again. PBEsol+SOC adds spin–orbit coupling to PBEsol's converged potential, without further self-consistency. The self-consistent run, which gives the work function, has a Gaussian smearing of 0.06 eV, and k-points that span 60 Å or more. In its fixed potential we took the bands and their slopes at 1522 k-points in r²SCAN, on a mesh that is 3 times as fine near the Fermi level. Our own script then continued each level linearly across its cell of that mesh, found the chemical potential at 300 K, and averaged the number of open channels over the electrons' energies. The bulk's values are calculated likewise, along the same direction. The nominal thickness is that of a layer that holds the conductor's atoms at the bulk's mean volume for an atom. The adsorption energy is over the bare film and half of a molecule of Cl2, at 0 K and with no zero-point energy, so a negative one binds. 1 fΩ m² is 10⁻¹⁵ Ω m², and one quantum is 77.5 µS.", "structure_found_by": "It's a flat cut through the crystal. It keeps r²SCAN's bulk lattice along its plane, in the shortest repeat. PBEsol relaxed all its atoms, both as cut and from a shaken start with no symmetry. The shaken one ended no lower, to within 4 meV, so r²SCAN then relaxed the other. Longer repeats and other packings weren't searched, so it needn't be the lowest form, and a real film might reconstruct or break up. One Cl atom in each 2 of those repeats was then set on the upper face at 6 places in turn, and the whole film was shaken and relaxed in PBEsol. Those ended up to 0.15 eV apart, and r²SCAN relaxed the lowest, in any symmetry that it nearly had and that cost it no energy. It did the same for the next that was over 0.02 eV higher, and this is the lower of the two. Other coverages, other orders and starts beneath the face weren't tried. The cover has one atom in every 2 repeats of the bare film, or 7.7 per nm². It's perfectly ordered, so it changes the bands but scatters nothing. Its atoms lie 2.7 Å apart, in rows that are 4.7 Å apart and run at 60° to [11-20] and 30° to [1-100]. r²SCAN's relaxation has 0.1 eV of smearing, and k-points that span 40 Å or more. With those it also tried a start with parallel moments and one with mixed signs. No moment of 0.1 μB stayed that lowers the cell by 3 meV, so the final runs start with no spin.", "tests": "Our sums gave free electrons' exact conductance within 1% in one, two and three dimensions, but they can miscount at a node or a small gap, usually upwards, unless the mesh there is very fine. Several metals' bulk conductances are within about 1% of those that a second code, our DFT code, gave by another method, and CoSi's and CuAl2's within 3%. A finer mesh moved most tested bulks' by at most about 1%. In seven films, of Cu, Ru, Mo, NiAl, MoP, CoSi and NbAs, a cutoff of 600 eV, 5 Å more vacuum, denser k-points or a finer mesh for the bands moved r²SCAN's conductance by at most 1.1%, its excess energy by 0.4% and its work function by 0.03 eV (0.7%). ", "lab_check": "The conductance hasn't been checked against measurements. The work functions missed our check, on 24 clean faces of ten elements, in films of 1.5 nm or more, against Derry, Kern and Worth's recommended values (as arXiv:1902.07811 quotes them). On average r²SCAN's were 0.28 eV (5.9%) off, PBEsol's 0.20 eV (4.2%) and RPBE's 0.41 eV (8.7%), mostly too low, where our mark was 5%. Their changes between faces were 38 to 43% off, against a mark of 35%, though about 89% had the right sign.", "results": {"r²SCAN": {"ballistic_conductance_along": {"[11-20]": {"in_quanta_of_2e2_over_h_per_nm_of_width": 15.3, "per_area_of_the_cross_section_per_fOhm_m2": 1.09, "the_bulk's_per_fOhm_m2": 1.17, "over_the_bulk's": 0.932, "over_the_bare_film's": 0.696, "quanta_with_the_chemical_potential_shifted_by_eV": {"-0.2": 14.4, "-0.1": 15.6, "+0.1": 16.0, "+0.2": 16.9}, "conductivity_over_the_bulk's_if_all_states_had_one_lifetime": 0.648}, "[1-100]": {"in_quanta_of_2e2_over_h_per_nm_of_width": 16.9, "per_area_of_the_cross_section_per_fOhm_m2": 1.21, "the_bulk's_per_fOhm_m2": 1.12, "over_the_bulk's": 1.08, "over_the_bare_film's": 0.78, "quanta_with_the_chemical_potential_shifted_by_eV": {"-0.2": 15.7, "-0.1": 17.0, "+0.1": 17.4, "+0.2": 18.1}, "conductivity_over_the_bulk's_if_all_states_had_one_lifetime": 0.763}}, "density_of_states_at_the_chemical_potential_per_eV_and_atom_of_the_conductor": 0.993, "the_bulk's_density_of_states": 0.577, "mean_of_the_two_faces'_work_functions_eV": 5.23, "adsorption_energy_eV_per_atom": -1.6}, "PBEsol": {"lengths_scaled_by": 0.9967, "ballistic_conductance_along": {"[11-20]": {"in_quanta_of_2e2_over_h_per_nm_of_width": 15.1, "per_area_of_the_cross_section_per_fOhm_m2": 1.09, "the_bulk's_per_fOhm_m2": 1.19, "over_the_bulk's": 0.915, "over_the_bare_film's": 0.681, "quanta_with_the_chemical_potential_shifted_by_eV": {"-0.2": 14.5, "-0.1": 15.5, "+0.1": 16.1, "+0.2": 17.2}, "conductivity_over_the_bulk's_if_all_states_had_one_lifetime": 0.63}, "[1-100]": {"in_quanta_of_2e2_over_h_per_nm_of_width": 17.0, "per_area_of_the_cross_section_per_fOhm_m2": 1.22, "the_bulk's_per_fOhm_m2": 1.14, "over_the_bulk's": 1.08, "over_the_bare_film's": 0.774, "quanta_with_the_chemical_potential_shifted_by_eV": {"-0.2": 15.9, "-0.1": 17.0, "+0.1": 17.5, "+0.2": 18.3}, "conductivity_over_the_bulk's_if_all_states_had_one_lifetime": 0.749}}, "density_of_states_at_the_chemical_potential_per_eV_and_atom_of_the_conductor": 1.03, "the_bulk's_density_of_states": 0.59, "mean_of_the_two_faces'_work_functions_eV": 5.2, "adsorption_energy_eV_per_atom": -1.69}, "RPBE": {"lengths_scaled_by": 1.0085, "ballistic_conductance_along": {"[11-20]": {"in_quanta_of_2e2_over_h_per_nm_of_width": 15.2, "per_area_of_the_cross_section_per_fOhm_m2": 1.08, "the_bulk's_per_fOhm_m2": 1.17, "over_the_bulk's": 0.926, "over_the_bare_film's": 0.695, "quanta_with_the_chemical_potential_shifted_by_eV": {"-0.2": 14.3, "-0.1": 15.5, "+0.1": 16.2, "+0.2": 17.1}, "conductivity_over_the_bulk's_if_all_states_had_one_lifetime": 0.64}, "[1-100]": {"in_quanta_of_2e2_over_h_per_nm_of_width": 17.0, "per_area_of_the_cross_section_per_fOhm_m2": 1.21, "the_bulk's_per_fOhm_m2": 1.12, "over_the_bulk's": 1.08, "over_the_bare_film's": 0.784, "quanta_with_the_chemical_potential_shifted_by_eV": {"-0.2": 15.7, "-0.1": 16.9, "+0.1": 17.5, "+0.2": 18.2}, "conductivity_over_the_bulk's_if_all_states_had_one_lifetime": 0.755}}, "density_of_states_at_the_chemical_potential_per_eV_and_atom_of_the_conductor": 1.1, "the_bulk's_density_of_states": 0.629, "mean_of_the_two_faces'_work_functions_eV": 5.05, "adsorption_energy_eV_per_atom": -1.15}, "PBEsol+SOC": {"lengths_scaled_by": 0.9967, "ballistic_conductance_along": {"[11-20]": {"in_quanta_of_2e2_over_h_per_nm_of_width": 14.4, "per_area_of_the_cross_section_per_fOhm_m2": 1.04, "the_bulk's_per_fOhm_m2": 1.13, "over_the_bulk's": 0.918, "over_the_bare_film's": 0.687, "quanta_with_the_chemical_potential_shifted_by_eV": {"-0.2": 13.6, "-0.1": 14.0, "+0.1": 15.1, "+0.2": 16.1}, "conductivity_over_the_bulk's_if_all_states_had_one_lifetime": 0.586}, "[1-100]": {"in_quanta_of_2e2_over_h_per_nm_of_width": 16.4, "per_area_of_the_cross_section_per_fOhm_m2": 1.18, "the_bulk's_per_fOhm_m2": 1.09, "over_the_bulk's": 1.08, "over_the_bare_film's": 0.785, "quanta_with_the_chemical_potential_shifted_by_eV": {"-0.2": 15.5, "-0.1": 15.7, "+0.1": 16.8, "+0.2": 17.6}, "conductivity_over_the_bulk's_if_all_states_had_one_lifetime": 0.722}}, "density_of_states_at_the_chemical_potential_per_eV_and_atom_of_the_conductor": 1.12, "the_bulk's_density_of_states": 0.603}}, "agreement_on_the_conductance_per_area": {"[11-20]": {"range_across_methods_as_percent_of_their_mean": 6, "it_is": "below the bulk's in every method"}, "[1-100]": {"range_across_methods_as_percent_of_their_mean": 3, "it_is": "above the bulk's in every method"}}, "inside_the_film": {"about": "In r²SCAN. The shares of the conductance along [11-20] weigh each state by its projections on the atoms' spheres, which favour d orbitals.", "layers": 5, "spacings_of_the_top_layers_in_the_bulk_and_here_A": [[2.16, 2.053], [2.16, 2.193], [2.16, 2.184]], "the_cover": {"atoms_per_nm2": 7.7, "height_over_the_conductor's_highest_atom_A": 2.05, "bonds_within_1.25_times_its_shortest_A": {"Os": [2.4, 2.7, 2.7]}, "percent_of_the_conductance": 2.2}, "percent_of_the_conductance_by_layer_from_the_top": [["Os2", 23.6], ["Os2", 15.2], ["Os2", 16.3], ["Os2", 17.4], ["Os2", 25.3]]}, "structure_in_r²SCAN": {"repeat_A": [[4.1108, 2.3734, 0.0], [-1.3703, 2.3734, 0.0]], "currents'_directions": {"[11-20]": [1.0, 0.0, 0.0], "[1-100]": [0.0, -1.0, 0.0]}, "atoms_A": [["Os", 1.424, 0.822, 7.55], ["Os", 2.789, 1.61, 9.616], ["Os", 1.42, 0.82, 11.8], ["Os", 2.782, 1.606, 14.0], ["Os", 1.38, 0.796, 16.042], ["Os", 2.789, 3.192, 7.548], ["Os", 4.158, 3.983, 9.611], ["Os", 2.784, 3.189, 11.794], ["Os", 4.154, 3.981, 13.98], ["Os", 2.785, 3.19, 16.046], ["Cl", 0.308, 0.178, 18.094]]}, "notes_on_the_results": {"doubts": ["Cl atoms this close in their rows probably repel one another, so they bind more weakly than in a sparser cover, and their overlap may be much of the change in conductance."]}, "run_times": ["r²SCAN relaxation of a bulk crystal, in VASP, 2 runs (2 atoms): 18 to 80 s each on 16 vCPUs (AMD EPYC, Intel Xeon).", "r²SCAN bands of a bulk crystal, in VASP (2 atoms): 145 s on 16 vCPUs (AMD EPYC).", "PBEsol relaxation of a bulk crystal, in VASP, 2 runs (2 atoms): 9 to 31 s each on 16 vCPUs (AMD EPYC, Intel Xeon).", "PBEsol bands of a bulk crystal, in VASP (2 atoms): 44 s on 16 vCPUs (Intel Xeon).", "RPBE relaxation of a bulk crystal, in VASP, 2 runs (2 atoms): 13 to 30 s each on 16 vCPUs (AMD EPYC, Intel Xeon).", "RPBE bands of a bulk crystal, in VASP (2 atoms): 77 s on 16 vCPUs (AMD EPYC).", "PBEsol bands with spin–orbit coupling of a bulk crystal, in VASP (2 atoms): 180 s on 16 vCPUs (Intel Xeon).", "PBEsol relaxation of a film, in VASP, 10 runs (5 to 11 atoms): 41 to 826 s each on 16 vCPUs (AMD EPYC, Intel Xeon).", "r²SCAN relaxation of a film, in VASP, 3 runs (5 to 11 atoms): 112 to 965 s each on 16 vCPUs (AMD EPYC, Intel Xeon).", "r²SCAN single point of a film, in VASP, 7 runs (5 to 11 atoms): 75 to 908 s each on 16 vCPUs (AMD EPYC, Intel Xeon).", "r²SCAN bands of a film, in VASP, 2 runs (5 to 11 atoms): 1,049 to 6,983 s each on 16 vCPUs (AMD EPYC).", "r²SCAN single point of a bulk crystal, in VASP (2 atoms): 44 s on 16 vCPUs (Intel Xeon).", "PBEsol bands of a film, in VASP, 2 runs (5 to 11 atoms): 413 to 4,944 s each on 16 vCPUs (AMD EPYC).", "PBEsol single point of a bulk crystal, in VASP (2 atoms): 14 s on 16 vCPUs (Intel Xeon).", "RPBE bands of a film, in VASP, 2 runs (5 to 11 atoms): 708 to 3,610 s each on 16 vCPUs (AMD EPYC).", "RPBE single point of a bulk crystal, in VASP (2 atoms): 15 s on 16 vCPUs (AMD EPYC).", "PBEsol bands with spin–orbit coupling of a film, in VASP, 2 runs (5 to 11 atoms): 2,361 to 13,805 s each on 16 vCPUs (AMD EPYC, Intel Xeon).", "PBEsol relaxation of a film, in VASP, which ended unfinished (11 atoms): 1,275 s on 16 vCPUs (Intel Xeon).", "r²SCAN relaxation of a molecule, in VASP, 2 runs (2 atoms): 20 to 36 s each on 16 vCPUs (Intel Xeon).", "r²SCAN single point of a molecule, in VASP (2 atoms): 18 s on 16 vCPUs (AMD EPYC).", "PBEsol single point of a film, in VASP (5 atoms): 65 s on 16 vCPUs (AMD EPYC).", "PBEsol relaxation of a molecule, in VASP, 2 runs (2 atoms): 10 to 11 s each on 16 vCPUs (Intel Xeon).", "PBEsol single point of a molecule, in VASP (2 atoms): 6 s on 16 vCPUs (Intel Xeon).", "RPBE single point of a film, in VASP (5 atoms): 53 s on 16 vCPUs (AMD EPYC).", "RPBE relaxation of a molecule, in VASP, 2 runs (2 atoms): 8 to 14 s each on 16 vCPUs (AMD EPYC).", "RPBE single point of a molecule, in VASP (2 atoms): 9 s on 16 vCPUs (AMD EPYC)."]}